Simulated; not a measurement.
{"formula": "RbAgNpCl6", "space_group": "P-31c", "property": "electric field gradients and quadrupole couplings", "method": {"name": "r²SCAN+U (U = 1 eV on Np)", "program": "dft", "known_error": "In our tests on 74 crystals, none a known magnet or with a U, 83 quadrupole couplings lay typically 10% from the measured ones, but small ones can be far off, and in four salts with nearly degenerate d orbitals Fe's Mössbauer splittings were mostly 1.6 to 3 times too large."}, "notes": ["The gradients are for atoms at rest. Vzz is the tensor's principal value of largest size. A coupling is the size of eQVzz/h, for the isotope's tabulated quadrupole moment Q (Stone, IAEA, INDC(NDS)-0833, 2021).", "Spin–orbit coupling is left out, which can move the gradients at and beside Np. In our tests it moved some heavy elements' by next to nothing, and Bi's in Bi₂Se₃ by over half.", "The gradients are those of the magnetic state, whose order, uneven filling of the orbitals or slight distortion can give a site a gradient or an asymmetry that the structure's symmetry forbids. Where it makes a site's atoms differ, the largest is given. An NQR line leaves out the hyperfine field of that order, which would split it.", "The remaining notes are on the crystal's structure and ground state.", "The ground state's moments on neptunium are the spins alone, without the orbital moments that spin–orbit coupling brings. The real moments on neptunium, and their order, may be quite different, or they may vanish.", "r²SCAN+U can choose the wrong magnetic order, or give one to a crystal that really has none."], "caution": "The crystal's structure or ground state is in some doubt; see the notes after the results.", "values": {"sites": {"Rb": {"Vzz_1e21_V_per_m2": -2.25, "asymmetry": 0.0, "isotope": "87Rb", "quadrupole_coupling_size_MHz": 7.27, "highest_NQR_line_MHz": 3.63}, "Ag": {"Vzz_1e21_V_per_m2": 0.89, "asymmetry": 0.0}, "Np": {"Vzz_1e21_V_per_m2": null}, "Cl": {"Vzz_1e21_V_per_m2": -4.88, "asymmetry": 0.63, "Vzz_axis": "at 90° to its shortest bond (to Np)", "isotope": "35Cl", "quadrupole_coupling_size_MHz": 9.64, "highest_NQR_line_MHz": 5.13}}}, "structure": {"cell": {"a": 6.886, "c": 14.875}, "sites": [["Rb", "2b", 0, 0, 0], ["Ag", "2c", "1/3", "2/3", 0.25], ["Np", "2d", "2/3", "1/3", 0.25], ["Cl", "12i", 0.0156, 0.366, 0.647]], "relaxed_in": "r²SCAN+U (U = 1 eV on Np)", "starting_structure": "a calculated one from the Alexandria database"}, "ground_state": {"method": "r²SCAN+U", "program": "dft", "energy_above_hull_meV_per_atom": 8, "magnetic_order": "ferromagnetic", "kind_of_order_is_decided_in_this_method": false}, "notes_on_the_results": {"notes": ["In 10²¹ V/m², Vzz comes out as −4.65 (asymmetry 0.00) at Np. That isn't given as a value, since the f shell may be partly filled, and this calculation can't be relied on for which of its orbitals are filled.", "By Löwdin's projections, Cl's p orbital along the axis of Vzz holds 1.88 electrons, and the two across it 1.79 each on average. These counts move charge from anions to cations, so they compare only between sites with like neighbours, and to about 0.03 electron. In our tests an imbalance of under 0.2 electron followed the gradient poorly.", "The remaining notes are on the crystal's structure and ground state.", "The magnetic order is undecided, since the lowest states are too close to rank with confidence.", "The electrons with a U may settle in several states, and this is the lowest that a search found in this cell."]}, "run_times": {"this_property": ["r²SCAN+U single point with electric field gradients (18 atoms, 75 k-points, spin-polarised): 16 s on 16 vCPUs (AMD EPYC).", "r²SCAN+U single point (18 atoms, 75 k-points, spin-polarised): 19 s on 16 vCPUs (AMD EPYC).", "Together these used 9.3 vCPU-minutes."]}}